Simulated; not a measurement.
{"formula": "GaTaVO6", "space_group": "P4_2nm", "property": "electric field gradients and quadrupole couplings", "method": {"name": "r²SCAN+U (U = 1 eV on V)", "program": "dft", "known_error": "In our tests on 74 crystals, none a known magnet or with a U, 83 quadrupole couplings lay typically 10% from the measured ones, but small ones can be far off, and in four salts with nearly degenerate d orbitals Fe's Mössbauer splittings were mostly 1.6 to 3 times too large."}, "notes": ["The gradients are for atoms at rest. Vzz is the tensor's principal value of largest size. A coupling is the size of eQVzz/h, for the isotope's tabulated quadrupole moment Q (Stone, IAEA, INDC(NDS)-0833, 2021). A site's number counts its element's sites in the structure's order.", "Spin–orbit coupling is left out, which can move the gradients at and beside Ta. In our tests it moved some heavy elements' by next to nothing, and Bi's in Bi₂Se₃ by over half.", "The gradients are those of the magnetic state, whose order, uneven filling of the orbitals or slight distortion can give a site a gradient or an asymmetry that the structure's symmetry forbids. Where it makes a site's atoms differ, the largest is given. An NQR line leaves out the hyperfine field of that order, which would split it.", "The remaining notes are on the crystal's structure and ground state.", "r²SCAN+U can choose the wrong magnetic order, or give one to a crystal that really has none.", "A U can give moments to a compound with one d electron that really has none, as it does the metal SrVO₃, and VO₂, whose ions really pair."], "caution": "Some of these results are doubtful; see the notes after them.", "values": {"sites": {"Ga": {"Vzz_1e21_V_per_m2": 2.05, "asymmetry": 0.65, "Vzz_axis": "at right angles to c", "isotope": "69Ga", "quadrupole_coupling_size_MHz": 8.47, "highest_NQR_line_MHz": 4.52}, "Ta": {"Vzz_1e21_V_per_m2": 16.7, "asymmetry": 0.07, "isotope": "181Ta", "quadrupole_coupling_size_MHz": 1280, "highest_NQR_line_MHz": 274}, "V": {"Vzz_1e21_V_per_m2": 7.45, "asymmetry": 0.03, "isotope": "51V", "quadrupole_coupling_size_MHz": 9.36, "highest_NQR_line_MHz": 2.01}, "O1": {"Vzz_1e21_V_per_m2": -3.69, "asymmetry": 0.48, "isotope": "17O", "quadrupole_coupling_size_MHz": 2.29, "highest_NQR_line_MHz": 0.658}, "O2": {"Vzz_1e21_V_per_m2": 4.68, "asymmetry": 0.65, "isotope": "17O", "quadrupole_coupling_size_MHz": 2.89, "highest_NQR_line_MHz": 0.812}, "O3": {"Vzz_1e21_V_per_m2": -4.48, "asymmetry": 0.99, "isotope": "17O", "quadrupole_coupling_size_MHz": 2.77, "highest_NQR_line_MHz": 0.735}}}, "structure": {"cell": {"a": 4.572, "c": 9.018}, "sites": [["Ga", "2a", 0, 0, 0], ["Ta", "2a", 0, 0, 0.3376], ["V", "2a", 0, 0, 0.6691], ["O", "4c", 0.1942, 0.1942, 0.8315], ["O", "4c", 0.1977, 0.1977, 0.5008], ["O", "4c", 0.2057, 0.2057, 0.1681]], "relaxed_in": "r²SCAN+U (U = 1 eV on V)", "starting_structure": "a calculated one from the Alexandria database"}, "ground_state": {"method": "r²SCAN+U", "program": "dft", "energy_above_hull_meV_per_atom": 23, "magnetic_order": "antiferromagnetic"}, "notes_on_the_results": {"notes": ["By Löwdin's projections, Ga's p orbital along the axis of Vzz holds 0.42 electrons, and the two across it 0.45 each on average. These counts move charge from anions to cations, so they compare only between sites with like neighbours, and to about 0.03 electron. In our tests an imbalance of under 0.2 electron followed the gradient poorly.", "Where the asymmetry is near 1, Vzz's sign and axis say little.", "The remaining notes are on the crystal's structure and ground state.", "The electrons with a U may settle in several states, and this is the lowest that a search found in this cell."]}, "run_times": {"this_property": ["r²SCAN+U single point with electric field gradients (18 atoms, 192 k-points, spin-polarised): 29 s on 16 vCPUs (AMD EPYC).", "r²SCAN+U single point (18 atoms, 192 k-points, spin-polarised): 64 s on 16 vCPUs (Intel Xeon).", "Together these used 25 vCPU-minutes."]}}